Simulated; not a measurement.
{"formula": "FeRh2Ir", "space_group": "I-4m2", "property": "relaxed structure and formation energy", "method": {"name": "r²SCAN", "program": "dft", "known_error": "On magnetic metals in our tests, it missed measured formation enthalpies by 0.08 eV per atom and volumes by 2% on average. Its competing phases and elements may have used any of our builds. Put on one zero, their energies agreed within 0.13 meV per atom in nine of ten, but about one magnetic run in fifty ended in another state."}, "notes": ["A learned potential took the relaxation's first steps, and DFT finished it. No distortion of lower symmetry was looked for, except any that an order of spins or orbitals brings, so the crystal may be unstable against one.", "The values with spin–orbit coupling rest on a further run, with no atom moved and the spins started along c. All the others leave it out.", "The hull is built from a list of measured and predicted phases of these elements, in the same method. Most of those were relaxed by a learned potential and then loosely by DFT, which in a few left the potential's cell as it was.", "In our tests the cohesive energies of 22 transition metals missed by 0.4 eV per atom on average, and a compound carries its elements' errors in proportion.", "The states at the Fermi level are averaged over about 0.1 eV.", "A label such as Rh1 counts that element's sites, in the structure's order.", "The formation energy is relative to ferromagnetic bcc Fe, fcc Rh and fcc Ir.", "Our list of phases has no other structure of this formula, so none was compared.", "r²SCAN puts the magnetic metals Cr, Fe and Co too low in energy beside many of their compounds, so one that has been made can seem unstable, most of all where that element is among its competing phases. In our tests, the formation energies of CoSb, Co₂P, Zr₂Co, HfCo₂, FeGe, FeSi and Cr₃Si lay about 0.1 to 0.2 eV per atom above measured ones, but those of Pt's alloys with Cr or Fe (CrPt₃, FePt, FePt₃ and Fe₃Pt) lay about as far below.", "r²SCAN can give a metal moments that are too large, or that the real one lacks, and can choose the wrong order."], "caution": "Some of these results are doubtful; see the notes after them.", "structure": {"cell": {"a": 3.799, "c": 7.507}, "sites": [["Fe", "2a", 0, 0, 0], ["Rh", "2b", 0, 0, 0.5], ["Rh", "2c", 0, 0.5, 0.25], ["Ir", "2d", 0, 0.5, 0.75]], "relaxed_in": "r²SCAN", "before_relaxation": {"source": "a calculated one from the Alexandria database", "space_group": "I-4m2", "cell": {"a": 3.823, "c": 7.563}, "sites": [["Fe", "2a", 0, 0, 0], ["Rh", "2b", 0, 0, 0.5], ["Rh", "2c", 0, 0.5, 0.25], ["Ir", "2d", 0, 0.5, 0.75]]}}, "values": {"formation_energy_eV_per_atom": -0.098, "energy_above_hull_meV_per_atom": 35, "cohesive_energy_eV_per_atom": 5.77, "band_gap_eV": 0.0, "states_at_fermi_level_per_eV_per_atom": 0.71, "unenhanced_sommerfeld_coefficient_mJ_per_K2_per_mol_of_atoms": 1.68, "density_g_per_cm3": 13.92, "volume_Å3_per_atom": 13.54, "magnetic_order": "antiferromagnetic", "kind_of_order_is_decided_in_this_method": true, "net_moment_μB_per_formula_unit": 0.0, "formation_energy_with_spin_orbit_eV_per_atom": -0.102, "band_gap_with_spin_orbit_eV": 0.0, "states_at_fermi_level_with_spin_orbit_per_eV_per_atom": 0.72, "dimensions_of_bonding": 3, "is_polar": false, "nearest_neighbours_Å": {"Fe–Ir": 2.67, "Fe–Rh": 2.67, "Rh–Rh": 2.67}, "neighbours": {"Fe": "8 Rh (4 at 2.67 and 4 at 2.69 Å) and 4 Ir at 2.67 Å [cuboctahedron]", "Rh1": "4 Rh at 2.67 Å, 4 Ir at 2.67 Å and 4 Fe at 2.69 Å [cuboctahedron]", "Rh2": "4 Fe at 2.67 Å, 4 Rh at 2.67 Å and 4 Ir at 2.69 Å [cuboctahedron]", "Ir": "4 Fe at 2.67 Å and 8 Rh (4 at 2.67 and 4 at 2.69 Å) [cuboctahedron]"}, "shortest_distances_of_other_pairs_Å": {"Fe–Fe": 3.8, "Ir–Ir": 3.8}, "lowest_mixture_of_other_formulas": [{"formula": "FeRh", "space_group": "Pm-3m", "share_of_atoms": 0.444, "formation_energy_eV_per_atom": -0.235, "structure_is_from": "the Materials Project"}, {"formula": "RhIr2", "space_group": "Immm", "share_of_atoms": 0.333, "formation_energy_eV_per_atom": -0.027, "structure_is_from": "Alexandria"}, {"formula": "FeRh6Ir", "space_group": "Fm-3m", "share_of_atoms": 0.222, "formation_energy_eV_per_atom": -0.083, "structure_is_by_analogy": true}], "energy_above_that_mixture_meV_per_atom": 35}, "notes_on_the_results": {"notes": ["A non-collinear magnetic order, of which none was calculated, is likely to be lower."]}, "run_times": {"relaxation_and_ground_state": ["The learned potential PET-OMat, first guess at the structure, which DFT may not use (4 atoms): 9 s on 4 vCPUs (Intel Xeon).", "r²SCAN single point, 9 runs: from 6 s (4 atoms, 200 k-points, spin-polarised) to 51 s (16 atoms, 200 k-points, spin-polarised, light settings) on 4 vCPUs, summing to 2.5 min.", "r²SCAN single point, 5 runs (spin-polarised): from 16 s (8 atoms, 882 k-points) to 49 s (16 atoms, 432 k-points) on 16 vCPUs, summing to 2.3 min.", "r²SCAN relaxation (4 atoms, 800 k-points, spin-polarised, 5 steps): 31 s on 4 vCPUs (Intel Xeon).", "r²SCAN relaxation, 4 runs (spin-polarised): from 17 s (8 atoms, 384 k-points, 4 steps) to 25 s (4 atoms, 3,888 k-points, 4 steps) on 16 vCPUs (AMD EPYC), summing to 83 s.", "r²SCAN single point with band energies (16 atoms, 432 k-points, bands at 333 k-points, spin-polarised): 81 s on 16 vCPUs (AMD EPYC).", "r²SCAN single point with density of states (16 atoms, 96 k-points, 768-point k-mesh for the density of states, spin-polarised): 40 s on 16 vCPUs (AMD EPYC).", "r²SCAN+SOC single point with density of states (16 atoms, 96 k-points, 768-point k-mesh for the density of states): 1.7 min on 16 vCPUs (AMD EPYC).", "Together these used 2.2 vCPU-hours."]}}